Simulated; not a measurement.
{"material": "amorphous Al₈₂Si₁₈ oxide", "family": "amorphous high-κ oxides", "design": {"base": "Al", "second": "Si", "second_percent": 18, "third": null, "third_percent": 0, "fourth": null, "fourth_percent": 0, "nitrogen": 0}, "nominal_atomic_percent": {"Al": 31.66, "O": 61.39, "Si": 6.95}, "method": "One cell of this glass, which learned potentials quenched from the melt and DFT then relaxed. One cell's values scatter about the glass's. Springs kept the hot anions from pairing. So fast a quench leaves more disorder than a real glass has, and the composition may really crystallise or unmix. VASP then calculated the cells in r²SCAN+rVV10 at one k-point, without spin. A cell counts as relaxed if no force is over 0.15 eV/Å. A learned potential proposes how the ions follow a strain or a field, and directions in which it slides are pinned. That can leave one cell's modulus a fifth too high. The moduli are Voigt's averages, an upper bound. Neighbours are counted within 1.32 times the cation's usual distance to its three nearest anions, and their means are over the cations. The mean bond length averages each kind of bond's median. The formation energy is from the elements' crystals and molecules, whose runs had their own cutoff and k-meshes, with no correction. The electrons' responses are plain r²SCAN's. The spectrum is of independent electrons on a finer mesh, with the empty bands raised by HSE06's shift. Tauc's line is fitted where α is 30,000 to 200,000 per cm, and no gap is given where it ends well below the cells' lowest transitions. The index is at 633 nm, from ε∞ in a finite field, with that spectrum's dispersion.", "check_against_measurements": {"summary": "Against measurements on dense films and bulk glasses of oxides and oxynitrides, this method's mean error, and its root-mean-square error in a change, were: density 1% low and 5% (45 cases); Young's modulus 18% low and 21% (29 cases); index 1% high and 3% (34 cases); dielectric constant κ 3% low and 37% (76 cases); Tauc gap 13% low and 23% (31 cases, and 1 with no value). Over amorphous materials of all sorts, they were 1% high and 2% for 50 bond lengths, and 1% high and 13% for 53 coordination numbers. No formation energy or thermal conductivity was compared.", "properties": {"density": {"bar": "met", "least_change_taken_as_resolved": "12%"}, "Young's modulus": {"bar": "missed, with an error in a change of 21% (23% among films), against a bar of 11% and 64% for predicting no change", "least_change_taken_as_resolved": "26%"}, "refractive index": {"bar": "missed, with an error in a change of 4.1% among films, against a bar of 3.5% and 19% for predicting no change", "least_change_taken_as_resolved": "7%"}, "dielectric constant κ": {"bar": "missed, with an error in a change of 37% (45% among films), against a bar of 15% and 90% for predicting no change", "least_change_taken_as_resolved": "57%"}, "Tauc gap": {"bar": "missed, with an error in a change of 23%, against a bar of 9% and 39% for predicting no change", "least_change_taken_as_resolved": "26%"}, "mean bond length": {"bar": "missed, with an error in a change of 2.7% among films, against a bar of 2% and 22% for predicting no change", "least_change_taken_as_resolved": "4%"}, "mean coordination number": {"bar": "missed, with an error in a change of 13% (15% among films), against a bar of 10% and 69% for predicting no change", "least_change_taken_as_resolved": "17%"}}}, "atoms_in_the_cell": {"Al": 32, "O": 62, "Si": 7}, "density_g_per_cm3": 3.008, "youngs_modulus_gpa": 139.989, "mean_coordination": 4.41, "mean_bond_length_angstrom": 1.772, "formation_energy_ev_per_atom": -3.154, "static_dielectric_constant": 7.924, "refractive_index": 1.641, "tauc_gap_ev": 5.931, "bulk_modulus_gpa": 107.757, "shear_modulus_gpa": 54.535, "electronic_dielectric_constant": 2.657, "hse06_gap_between_levels_at_gamma_ev": 5.596, "failures": [], "structure_from_the_learned_potential": {"cubic_cell_side_angstrom": 10.428, "positions_angstrom": {"Al": [[2.699, 0.863, 0.653], [0.211, 2.765, 1.046], [4.469, 8.192, 3.718], [3.512, 8.757, 10.198], [0.308, 5.39, 0.9], [7.357, 9.983, 6.34], [6.215, 2.129, 4.41], [0.316, 9.983, 0.147], [2.724, 3.889, 9.796], [3.2, 6.515, 7.751], [4.872, 4.08, 6.588], [3.698, 1.605, 8.1], [1.404, 8.125, 2.171], [8.723, 1.031, 4.094], [10.311, 10.313, 7.165], [4.346, 10.154, 5.806], [3.503, 6.304, 2.185], [0.893, 1.011, 4.92], [2.288, 9.711, 8.017], [1.889, 8.128, 5.393], [7.076, 6.786, 2.728], [0.62, 5.512, 6.175], [10.101, 3.76, 3.881], [4.65, 3.336, 1.423], [6.061, 2.995, 9.21], [8.604, 2.641, 9.406], [4.642, 5.638, 9.954], [8.65, 8.85, 1.777], [7.987, 5.716, 9.315], [7.392, 2.137, 1.572], [9.464, 8.685, 4.321], [6.08, 7.947, 10.399]], "O": [[4.599, 3.942, 9.449], [4.973, 2.635, 3.037], [3.121, 8.023, 2.636], [10.249, 2.001, 3.935], [2.326, 2.741, 8.385], [6.669, 0.563, 1.552], [10.365, 4.121, 2.215], [1.234, 9.203, 6.623], [8.307, 6.726, 7.92], [2.561, 2.899, 3.413], [8.85, 4.138, 5.003], [9.274, 5.752, 0.05], [3.318, 0.377, 9.411], [7.415, 0.99, 5.31], [6.366, 6.219, 9.841], [9.845, 6.692, 5.788], [8.904, 2.481, 0.708], [7.656, 2.28, 3.286], [4.695, 1.196, 4.82], [2.851, 5.604, 9.224], [5.163, 2.51, 7.63], [0.467, 4.294, 7.368], [4.161, 4.996, 1.217], [10.104, 2.233, 8.756], [6.764, 9.076, 9.228], [1.581, 6.446, 1.537], [9.911, 10.331, 5.305], [1.064, 3.975, 0.047], [3.258, 2.563, 0.589], [3.213, 0.397, 6.959], [3.181, 5.529, 3.735], [2.02, 6.603, 6.389], [10.354, 8.669, 1.335], [8.894, 10.071, 0.012], [3.144, 8.241, 8.486], [0.726, 1.577, 6.627], [3.616, 8.605, 5.216], [2.123, 9.413, 0.658], [7.274, 1.421, 9.206], [1.048, 4.488, 4.762], [8.2, 8.51, 5.75], [8.618, 7.559, 3.217], [3.838, 0.65, 2.143], [6.203, 3.014, 0.634], [7.212, 6.113, 5.569], [0.925, 1.156, 0.88], [4.952, 9.444, 0.594], [8.849, 10.014, 3.113], [7.58, 3.962, 8.878], [4.341, 7.264, 0.184], [7.265, 5.081, 3.124], [3.389, 3.713, 5.736], [4.659, 5.662, 7.281], [0.818, 8.289, 3.963], [0.7, 10.084, 8.806], [5.739, 9.693, 6.649], [5.333, 6.869, 3.035], [7.203, 7.933, 1.306], [5.502, 9.537, 3.355], [2.396, 0.579, 4.233], [6.214, 3.736, 5.317], [8.572, 10.238, 7.719]], "Si": [[7.81, 10.254, 9.235], [7.403, 4.76, 4.69], [2.657, 4.21, 4.398], [0.787, 2.794, 7.753], [3.589, 1.593, 3.597], [8.348, 6.962, 6.361], [5.328, 10.246, 1.929]]}}, "structure_relaxed_by_dft": {"cubic_cell_side_angstrom": 10.425, "positions_angstrom": {"Al": [[2.704, 0.853, 0.665], [0.213, 2.755, 1.06], [4.477, 8.178, 3.717], [3.526, 8.79, 10.162], [0.316, 5.377, 0.906], [7.343, 9.979, 6.343], [6.214, 2.129, 4.415], [0.32, 9.971, 0.14], [2.731, 3.883, 9.794], [3.194, 6.519, 7.745], [4.861, 4.076, 6.587], [3.706, 1.589, 8.112], [1.415, 8.129, 2.157], [8.72, 1.027, 4.096], [10.291, 10.305, 7.159], [4.34, 10.154, 5.802], [3.473, 6.289, 2.195], [0.889, 1.004, 4.922], [2.269, 9.702, 7.991], [1.884, 8.127, 5.379], [7.085, 6.781, 2.721], [0.622, 5.512, 6.175], [10.083, 3.759, 3.888], [4.651, 3.34, 1.42], [6.067, 3.001, 9.206], [8.61, 2.65, 9.409], [4.643, 5.645, 9.942], [8.654, 8.849, 1.769], [7.99, 5.714, 9.319], [7.392, 2.147, 1.578], [9.458, 8.693, 4.317], [6.081, 7.946, 10.394]], "O": [[4.601, 3.944, 9.448], [4.974, 2.638, 3.036], [3.127, 8.012, 2.635], [10.245, 2.002, 3.936], [2.331, 2.72, 8.393], [6.669, 0.575, 1.55], [10.355, 4.12, 2.22], [1.222, 9.211, 6.597], [8.3, 6.731, 7.929], [2.559, 2.91, 3.396], [8.842, 4.134, 5.024], [9.292, 5.736, 0.04], [3.331, 0.353, 9.417], [7.403, 0.984, 5.307], [6.376, 6.21, 9.857], [9.84, 6.686, 5.791], [8.905, 2.479, 0.714], [7.657, 2.284, 3.292], [4.693, 1.202, 4.825], [2.842, 5.594, 9.208], [5.162, 2.504, 7.631], [0.488, 4.291, 7.368], [4.147, 5.003, 1.206], [10.106, 2.234, 8.76], [6.752, 9.084, 9.227], [1.586, 6.432, 1.549], [9.89, 10.336, 5.299], [1.078, 3.96, 0.066], [3.269, 2.552, 0.583], [3.208, 0.399, 6.959], [3.19, 5.531, 3.754], [2.016, 6.607, 6.38], [10.355, 8.656, 1.321], [8.894, 10.07, 0.015], [3.125, 8.241, 8.462], [0.722, 1.572, 6.624], [3.609, 8.612, 5.206], [2.127, 9.4, 0.661], [7.277, 1.429, 9.209], [1.04, 4.493, 4.758], [8.193, 8.514, 5.749], [8.615, 7.562, 3.219], [3.836, 0.648, 2.15], [6.205, 3.018, 0.634], [7.203, 6.118, 5.576], [0.927, 1.147, 0.881], [4.956, 9.436, 0.613], [8.848, 10.018, 3.1], [7.586, 3.966, 8.876], [4.346, 7.284, 0.123], [7.272, 5.077, 3.13], [3.378, 3.699, 5.74], [4.654, 5.668, 7.268], [0.815, 8.296, 3.949], [0.696, 10.072, 8.797], [5.724, 9.686, 6.657], [5.345, 6.865, 3.021], [7.215, 7.93, 1.298], [5.502, 9.539, 3.37], [2.395, 0.592, 4.233], [6.204, 3.734, 5.324], [8.561, 10.241, 7.717]], "Si": [[7.805, 10.258, 9.237], [7.394, 4.76, 4.703], [2.647, 4.207, 4.401], [0.796, 2.785, 7.752], [3.591, 1.602, 3.597], [8.343, 6.968, 6.365], [5.331, 10.249, 1.94]]}}, "run_times": ["melt and quench on the learned potential PET-MAD-S 1.6, 6 runs (101 atoms): 2,700 to 3,076 s each on 4 vCPUs (Intel Xeon).", "r²SCAN+rVV10 relaxation in VASP, 6 runs (101 atoms): 212 to 840 s each on 16 vCPUs (AMD EPYC, Intel Xeon).", "r²SCAN response to a field in VASP, 4 runs (101 atoms): 374 to 779 s each on 16 vCPUs (AMD EPYC, Intel Xeon).", "r²SCAN+rVV10 force constants in VASP, 4 runs (101 atoms): 331 to 630 s each on 16 vCPUs (AMD EPYC, Intel Xeon).", "r²SCAN+rVV10 elastic constants in VASP, 6 runs (101 atoms): 494 to 608 s each on 16 vCPUs (AMD EPYC, Intel Xeon).", "HSE06 levels in VASP, 4 runs (101 atoms): 82 to 126 s each on 16 vCPUs (AMD EPYC, Intel Xeon).", "r²SCAN optical spectrum in VASP, 4 runs (101 atoms): 246 to 565 s each on 16 vCPUs (AMD EPYC, Intel Xeon)."]}